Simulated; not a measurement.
{"formula": "IrSb3", "space_group": "Im-3", "property": "sound speeds, the Debye temperature, and rough estimates of the thermal conductivity", "method": {"name": "Christoffel's equation for sound, starting from the crystal as relaxed in vdW-DF3-opt2", "program": "VASP 6.6.1", "run_in": "vdW-DF3-opt2", "by_quantity": ["Debye temperature, longitudinal speed of sound, transverse speed of sound: vdW-DF3-opt2, from the elastic constants"], "in_general": "The elastic constants, from strained cells in the ground state's own method, give the speeds and the Debye temperature. Cahill's model gives the conductivity of a glass, and Slack's formula a rough one for the crystal, with no scattering calculated and the anharmonicity guessed from Poisson's ratio. In our test on 51 measured crystals, with r²SCAN's elastic constants, Slack's was typically off by a factor of 2.6, either way. The ground state's own program gives the stresses. Our own scripts fit the elastic constants to them, and apply the published formulas."}, "structure": {"cell": {"a": 9.35}, "sites": [["Ir", "8c", 0.25, 0.25, 0.25], ["Sb", "24g", 0, 0.1537, 0.3397]], "relaxed_in": "vdW-DF3-opt2", "starting_structure": "a measured one from the Crystallography Open Database"}, "values": {"longitudinal_sound_speed_of_a_polycrystal_in_km/s": 4.48, "shear_sound_speed_of_a_polycrystal_in_km/s": 2.59, "Debye_mean_of_the_sound_speeds_in_km/s": 2.86, "highest_sound_speed_in_any_direction_in_km/s": 4.71, "lowest_sound_speed_in_any_direction_in_km/s": 2.41, "acoustic_impedance_of_a_polycrystal_in_MRayl": 40.6, "Debye_temperature_from_the_elastic_constants_in_K": 289, "least_lattice_thermal_conductivity_at_300_K_by_Cahill's_model_in_W/(m_K)": 0.58, "lattice_thermal_conductivity_at_300_K_by_Slack's_formula_in_W/(m_K)": null}, "notes_on_the_results": {"notes": ["Sound, from the elastic constants by VASP's vdW-DF3-opt2: in a polycrystal 4.48 km/s lengthwise and 2.59 in shear, from a bulk modulus of 101 GPa, a shear modulus of 60.6 GPa and a density of 9.06 g/cm³. Its acoustic impedance is 40.6 MRayl.", "The three waves' speeds in km/s are 4.71, 2.41 and 2.41 along a. Over all directions they range from 2.41 to 4.71.", "Debye temperature: 289 K, from a mean speed of 2.86 km/s, which is over the single crystal's directions and weights the slowest waves most.", "Cahill's model gives 0.58 W/(m K) at 300 K for the conductivity that its lattice would have as a glass, which is roughly the least that it could have.", "In vdW-DF3-opt2 it is a metal, whose electrons carry and scatter heat, so Slack's estimate is left out."]}, "run_times": {"this_calculation": ["The learned potential PET-OMat, finite-difference Hessian to precondition DFT's relaxation, 2 runs (16 atoms): 12 s each on 4 vCPUs (AMD EPYC).", "VASP, vdW-DF3-opt2 relaxation in a fixed cell for the elastic constants, 2 runs (16 atoms, 7×7×7 k-mesh): 20 min (3 steps) and 51 min (5 steps) on 32 vCPUs.", "Together these used 38 vCPU-hours."]}}